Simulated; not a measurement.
{"formula": "SrMnNiP2", "space_group": "I-4m2", "property": "electric field gradients and quadrupole couplings", "method": {"name": "r²SCAN", "program": "our DFT code", "known_error": "In our tests on 74 crystals, none a known magnet or with a U, 83 quadrupole couplings lay typically 10% from the measured ones, but small ones can be far off, and in four salts with nearly degenerate d orbitals Fe's Mössbauer splittings were mostly 1.6 to 3 times too large."}, "notes": ["The gradients are for atoms at rest. Vzz is the tensor's principal value of largest size. A coupling is the size of eQVzz/h, for the isotope's tabulated quadrupole moment Q (Stone, IAEA, INDC(NDS)-0833, 2021).", "The gradient at Ni is less sure than the known error says. In our repeats of gradients over 0.3 × 10²¹ V/m² that passed our other checks, our DFT code's and VASP's sizes differed by over a quarter at 17 of 48 sites of Ni and 12 of 44 of Ir, against 4% of all others.", "The gradients are those of the magnetic state, whose order, uneven filling of the orbitals or slight distortion can give a site a gradient or an asymmetry that the structure's symmetry forbids. Where it makes a site's atoms differ, the largest is given. An NQR line leaves out the hyperfine field of that order, which would split it.", "The remaining notes are on the crystal's structure and ground state.", "r²SCAN can give a metal moments that are too large, or that the real one lacks, and can choose the wrong order."], "caution": "Some of these results are doubtful; see the notes after them.", "structure": {"cell": {"a": 3.894, "c": 11.815}, "sites": [["Sr", "2a", 0, 0, 0], ["Mn", "2c", 0, 0.5, 0.25], ["Ni", "2d", 0, 0.5, 0.75], ["P", "4e", 0, 0, 0.3542]], "relaxed_in": "r²SCAN", "starting_structure": "a calculated one from the Open Quantum Materials Database"}, "values": {"sites": {"Sr": {"Vzz_1e21_V_per_m2": -1.55, "asymmetry": 0.0, "isotope": "87Sr", "quadrupole_coupling_size_MHz": 11.4, "highest_NQR_line_MHz": 1.9}, "Mn": {"Vzz_1e21_V_per_m2": 3.57, "asymmetry": 0.0, "Vzz_axis": "along c", "isotope": "55Mn", "quadrupole_coupling_size_MHz": 28.5, "highest_NQR_line_MHz": 8.56}, "Ni": {"Vzz_1e21_V_per_m2": 2.09, "asymmetry": 0.0, "isotope": "61Ni", "quadrupole_coupling_size_MHz": 8.2, "highest_NQR_line_MHz": 4.1}, "P": {"Vzz_1e21_V_per_m2": -1.91, "asymmetry": 0.5}}}, "ground_state": {"method": "r²SCAN", "program": "our DFT code", "energy_above_hull_meV_per_atom": 38, "magnetic_order": "ferromagnetic"}, "notes_on_the_results": {"notes": ["By Löwdin's projections, Mn's d orbitals hold 5.70 electrons, and dxy + dx²−y² − (dxz + dyz)/2 − dz² is +0.09, with z along the axis of Vzz. These counts move charge from anions to cations, so they compare only between sites with like neighbours, and to about 0.03 electron. A positive imbalance makes Vzz more positive, but uneven p orbitals, which aren't counted, often outweigh it.", "At Sr, Ni and P, a coarser mesh of k-points may change the gradient by up to a quarter, or by 0.04 × 10²¹ V/m² where it is small."]}, "run_times": {"this_property": ["Our DFT code, r²SCAN single point with electric field gradients (5 atoms, 4,608 k-points, spin-polarised): 46 s on 16 vCPUs (AMD EPYC).", "Our DFT code, r²SCAN single point with electric field gradients (5 atoms, 2,048 k-points, spin-polarised): 90 s on 4 vCPUs (AMD EPYC).", "Our DFT code, r²SCAN single point (5 atoms, 1,568 k-points, spin-polarised): 73 s on 4 vCPUs (AMD EPYC).", "Together these used 23 vCPU-minutes."]}}